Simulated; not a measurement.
{"formula": "Sc4Ir3Ag", "space_group": "R-3m", "property": "plasma frequency and Fermi velocity", "method": {"name": "r²SCAN", "program": "The DFT code and BoltzTraP2 26.3.1", "known_error": "In our tests on 28 metals, its plasma frequencies missed the measured ones by 13% in the median and were mostly too high, most of all in the magnets Fe and FeSn, at 1.7 and 2.6 times the measured."}, "notes": ["BoltzTraP2 interpolated the bands from 396 irreducible k-points. The sums over the Fermi surface are at 300 K, without spin–orbit coupling. The plasma frequency is Drude's, unscreened. All electrons are taken to have one mean free path λ, which isn't calculated. Correlations that make electrons heavier are left out."], "structure": {"cell": {"a": 4.597, "c": 22.624}, "sites": [["Sc", "6c", 0, 0, 0.1219], ["Sc", "6c", 0, 0, 0.3727], ["Ir", "3a", 0, 0, 0], ["Ir", "6c", 0, 0, 0.25], ["Ag", "3b", 0, 0, 0.5]], "relaxed_in": "r²SCAN", "starting_structure": "a calculated one from the Alexandria database"}, "values": {"plasma_frequency_eV": 4.55, "rms_fermi_velocity_1e5_m_per_s": 5.07, "resistivity_times_mean_free_path_1e-16_ohm_m2": 12.6, "lowest_plasma_frequency_eV": 4.53, "highest_plasma_frequency_eV": 4.59, "resistivity_times_mean_free_path_along_best_axis_1e-16_ohm_m2": 12.5, "resistivity_times_mean_free_path_along_worst_axis_1e-16_ohm_m2": 12.7}, "ground_state": {"method": "r²SCAN", "program": "dft", "energy_above_hull_meV_per_atom": 18, "magnetic_order": "none"}, "notes_on_the_results": {"notes": ["The plasma frequency is 4.53 eV in the ab plane and 4.59 along c, with a root mean square of 4.55. On their own k-mesh, these sums have 0.53 states per eV and atom at the Fermi level.", "The resistivity times λ is 12.7 × 10⁻¹⁶ Ω m² in the ab plane and 12.5 along c, with a harmonic mean of 12.6.", "The remaining notes are on the crystal's structure and ground state.", "The crystal lies 18 meV per atom above another structure of this formula, one built by analogy with a form of Sc₄OsIr₃, in space group P4/mmm."]}, "run_times": {"this_property": ["r²SCAN single point with band energies, 2 runs (8 atoms, 392 k-points): 22 s (bands at 58 k-points) and 30 s (bands at 144 k-points) on 4 vCPUs (Intel Xeon).", "r²SCAN single point with band energies, 3 runs (8 atoms, 392 k-points): from 10 s to 12 s (both of those: bands at 320 k-points) on 16 vCPUs (AMD EPYC), summing to 33 s.", "BoltzTraP2, band interpolation and Boltzmann transport, 3 runs (8 atoms): from 4 s (2 bands, 58 irreducible k-points) to 8 s (3 bands, 396 irreducible k-points) on 4 vCPUs (AMD EPYC), summing to 17 s.", "Together these used 13 vCPU-minutes."]}}